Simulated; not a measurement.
{"formula": "Ba2Ca2Bi3", "space_group": "C2/m", "property": "refractive index and optical absorption", "method": {"name": "r²SCAN+rVV10 by independent particles, moved to HSE06's gap, without excitons, local fields, phonons or spin–orbit coupling", "program": "dft", "known_error": "In our tests on 54 crystals with direct gaps over 1.2 eV, it missed the refractive index measured below the gap by 3% on average, while Abbe numbers were about a quarter too high, and absorption near the edge was often only half the measured."}, "notes": ["If p, d or f levels of Bi form a band edge, spin–orbit coupling mixes them, which can brighten a weak or forbidden transition, though not one that parity forbids, and can shrink the spread between polarisations.", "The onsets share the error of HSE06's gap. In our tests on 56 compounds of Tl, Pb or Bi, HSE06 without spin–orbit coupling missed the measured gap by 0.5 eV on average, and was usually too wide.", "Coordinates of k are in the reciprocal axes of the conventional cell.", "The remaining notes are on the crystal's structure and ground state.", "The ground state's two gaps alone don't show whether spin–orbit coupling has inverted the bands.", "Without spin–orbit coupling, the gap in r²SCAN+rVV10 of a compound of Pb, Bi or Po can be far wider than the real one, as it is in PbTe and Bi₂Te₃.", "With spin–orbit coupling a gap in r²SCAN+rVV10 is usually too narrow, unless the bands are inverted, so it needn't be nearer the real one than the gap without."], "caution": "Some of these results are doubtful; see the notes after them.", "values": {"refractive_index_at_long_wavelengths": 3.11, "electronic_permittivity": 9.69, "refractive_index_at_589_nm": 3.83, "refractive_index_at_589_nm_by_polarisation": {"along b": 3.7, "at 58° from c": 3.86, "at 20° from a": 3.97}, "birefringence_at_long_wavelengths": 0.392, "birefringence_at_589_nm": 0.273, "abbe_number": null, "onset_of_direct_absorption_at_1_per_μm_eV": 1.13, "onset_above_band_gap_eV": 0.26, "onset_of_direct_absorption_at_10_per_μm_eV": 1.67, "direct_absorption_at_589_nm_per_μm": 16, "efficiency_of_an_ideal_solar_cell_0.5_μm_thick_by_direct_absorption_percent": 23.1}, "structure": {"cell": {"a": 18.502, "b": 5.262, "c": 14.513, "beta": 127.23}, "sites": [["Ba", "4i", 0.1109, 0, 0.4626], ["Ba", "4i", 0.2302, 0, 0.8236], ["Ca", "4i", 0.0917, 0, 0.1641], ["Ca", "4i", 0.4439, 0, 0.1743], ["Bi", "4i", 0.1312, 0, 0.9784], ["Bi", "4i", 0.3464, 0, 0.6847], ["Bi", "4i", 0.4141, 0, 0.3756]], "relaxed_in": "r²SCAN+rVV10", "starting_structure": "a calculated one from the Alexandria database"}, "ground_state": {"method": "r²SCAN+rVV10", "program": "dft", "energy_above_hull_meV_per_atom": 45, "magnetic_order": "none"}, "notes_on_the_results": {"notes": ["Every transition is moved up by 0.23 eV, which makes the least direct gap 0.97 eV, as in HSE06. The band gap in HSE06 is 0.86 eV, and without phonons nothing is absorbed between the two.", "The transition across r²SCAN+rVV10's least direct gap, at the zone-boundary point k = (1, 0, −0.5), is weak: its Kane energy 2|p|²/m is 0.07 eV, as a mean over polarisations. The first transition at that point whose mean Kane energy is 1 eV or more lies 0.38 eV higher.", "Some polarisation reaches 1 per μm at 1.04 eV, and at 1.30 eV all of them do, a spread of 0.25 eV. The first polarisation lies along b and the last at 16° from c, 90° apart.", "Up to 8 eV, the mean ε₂, smoothed by 0.1 eV, has a peak of 12 at 2.6 eV.", "Light of 589 nm lies above the direct gap, so the index there is the real part of a complex one, which we haven't tested and which can change fast with the wavelength. The mean index rises by 0.0648 from 656 to 486 nm, for an Abbe number of 43.7, which doesn't count, since the crystal absorbs at or near those wavelengths.", "Sunlight (AM1.5G) offers 52.1 mA/cm² above the band gap of 0.86 eV, of which a film 500 nm thick on a mirror, with no reflection at its front, absorbs 43.8 by direct transitions. With only the radiative loss of a perfect absorber with that gap, a film's efficiency would be 23.1%.", "Spin–orbit coupling, which is left out, narrows the least direct gap by 0.33 eV, and may move the onsets by as much. A solar cell's efficiency could be far from this one.", "Spin–orbit coupling may invert these bands, which would make this spectrum's edge false."]}, "run_times": {"this_property": ["HSE06 single point with band energies (14 atoms, 30 k-points, bands at 7 k-points): 23 s on 32 vCPUs (AMD EPYC).", "r²SCAN+rVV10 single point with independent-particle optics (14 atoms, 81 k-points, 219 bands, k·p interpolation between the k-points): 62 s on 16 vCPUs (AMD EPYC).", "r²SCAN+rVV10 single point with independent-particle optics (14 atoms, 81 k-points, 1 k-point for the optics, 65 empty bands): 42 s on 16 vCPUs (AMD EPYC).", "Together these used 40 vCPU-minutes."]}}